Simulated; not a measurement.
{"formula": "LiFeHP2O7", "space_group": "P-1", "property": "orbital make-up of the electronic states", "method": {"name": "r²SCAN+U (U = 2.5 eV on Fe), with Löwdin's projections of the states", "program": "our DFT code", "known_error": "In our tests on eleven compounds of Cr to Ni, VASP's U, which acts on other orbitals than our DFT code's, gave the d states 1 to 9 points more of the valence edge, in one made the lowest empty state another band's, and moved the d states' centre up by up to 0.4 eV and the anion's p down by up to 0.6 in the five where those were compared, while another choice of orbitals often changes a share by 10 to 60% of itself."}, "notes": ["Our DFT code projects the states on free atoms' orbitals, made orthogonal by Löwdin's method, and our own script averages over energy, so counts and shares are approximate.", "A shell's centre is the mean energy of the middle 80% of its filled states, over all its element's atoms, and its marks are the means around their 10% and 90% points. Its count includes its share of the bonds, so a formally empty shell has one too.", "Energies are from the valence-band top, and states are counted down to −12 eV. A shell may have gaps between its marks, so its centre is a mean and needn't be a level. Weight in a distant band can pull a mark far out, and the centre too.", "The U lowers the filled states of the shell that it acts on and raises the empty ones, so these figures depend on its size.", "The shares of the highest filled and the lowest empty state are means over any states that are degenerate with them. Those within 0.3 eV can differ, since a flatter band nearby can outweigh that state.", "The rest of the states lies in shells that aren't named, such as most elements' outer s, or in no orbital, as between the atoms. Most metals' empty p shells aren't projected on, so their neighbours' counts and shares take in part of that weight.", "The remaining notes are on the crystal's structure and ground state.", "In our tests on oxides, the gap in r²SCAN with a U missed measured ones by 0.5 eV on average, and was about as often too wide as too narrow.", "r²SCAN+U can choose the wrong magnetic order, or give one to a crystal that really has none."], "caution": "Some of these results are doubtful; see the notes after them.", "values": {"filled_shells": {"Fe 3d": {"electrons_per_atom": 6.2, "centre_eV": -3.16, "lower_mark_eV": -6.1, "upper_mark_eV": -0.3}, "H 1s": {"electrons_per_atom": 0.3, "centre_eV": -9.25, "lower_mark_eV": -10.1, "upper_mark_eV": -6.1}, "P 3p": {"electrons_per_atom": 1.0, "centre_eV": -7.05, "lower_mark_eV": -9.2, "upper_mark_eV": -4.1}, "O 2p": {"electrons_per_atom": 4.9, "centre_eV": -4.9, "lower_mark_eV": -8.3, "upper_mark_eV": -2.6}}, "shares_within_0.3_eV_of_the_valence_band_top_percent": {"Fe 3d": 94, "O 2p": 4, "the rest": 1}, "shares_within_0.3_eV_of_the_conduction_band_bottom_percent": {"Fe 3d": 94, "O 2p": 3, "P 3p": 1, "the rest": 3}, "shares_of_the_highest_filled_state_percent": {"Fe 3d": 95, "O 2p": 4, "the rest": 1}, "shares_of_the_lowest_empty_state_percent": {"Fe 3d": 94, "O 2p": 2, "P 3p": 1, "the rest": 3}}, "structure": {"cell": {"a": 6.363, "b": 6.484, "c": 6.576, "alpha": 88.04, "beta": 69.92, "gamma": 81.69}, "sites": [["Li", "2i", 0.2181, 0.3921, 0.3519], ["Fe", "2i", 0.103, 0.1499, 0.7804], ["H", "2i", 0.3488, 0.6585, 0.9946], ["P", "2i", 0.2206, 0.6581, 0.7329], ["P", "2i", 0.3563, 0.893, 0.3225], ["O", "2i", 0.0492, 0.8315, 0.8642], ["O", "2i", 0.1171, 0.4843, 0.6714], ["O", "2i", 0.2251, 0.7755, 0.219], ["O", "2i", 0.2271, 0.0982, 0.4301], ["O", "2i", 0.3851, 0.7408, 0.5173], ["O", "2i", 0.3925, 0.5788, 0.8523], ["O", "2i", 0.4039, 0.1006, 0.8215]], "relaxed_in": "r²SCAN+U (U = 2.5 eV on Fe)", "starting_structure": "a calculated one from the Materials Project"}, "ground_state": {"method": "r²SCAN+U", "program": "our DFT code", "energy_above_hull_meV_per_atom": 16, "magnetic_order": "antiferromagnetic"}, "notes_on_the_results": {"notes": ["What a shell has below the lowest energy that is counted, as in the 2s bands of N, O and F, is left out, so its count can be short. That limit may run through a band here, so the marks and centres of H 1s may depend on it.", "The remaining notes are on the crystal's structure and ground state.", "The electrons with a U may settle in several states, and this is the lowest that a search found in this cell."]}, "run_times": {"this_property": ["Our DFT code, r²SCAN+U single point with density of states (48 atoms, 36 k-points, 378-point k-mesh for the density of states, spin-polarised): 7.0 min on 16 vCPUs (Intel Xeon)."]}}